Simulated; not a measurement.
{"formula": "NiVO3", "space_group": "P-1", "property": "band gap", "method": {"name": "HSE06, without phonons or spin–orbit coupling", "program": "dft", "known_error": "In our tests on 44 magnetic insulators of 3d metals, HSE06 missed the measured gap, mostly an edge of absorption, by 0.7 eV on average, and was usually too wide."}, "notes": ["Whether the gap is direct is judged in the zone of the magnetic cell, which is twice as large as the crystal's primitive cell and folds its bands.", "Excitations within a partly filled d shell can absorb light far below this gap.", "The remaining notes are on the crystal's structure and ground state.", "r²SCAN+U can choose the wrong magnetic order, or give one to a crystal that really has none."], "values": {"band_gap_eV": 2.68, "gap_type": "indirect", "least_direct_gap_eV": 2.72, "sizes_of_the_largest_moments_within_atomic_spheres_μB": {"Ni": 1.68, "V": 0.76}}, "structure": {"cell": {"a": 4.896, "b": 4.982, "c": 5.366, "alpha": 62.64, "beta": 64.54, "gamma": 61.33}, "sites": [["Ni", "2i", 0.1519, 0.148, 0.0522], ["V", "2i", 0.3571, 0.3385, 0.4433], ["O", "2i", 0.0723, 0.4438, 0.2618], ["O", "2i", 0.265, 0.9367, 0.7364], ["O", "2i", 0.4596, 0.7284, 0.2599]], "relaxed_in": "r²SCAN+U (U = 2.4 eV on Ni and 1 eV on V)", "starting_structure": "a calculated one from the Materials Project"}, "ground_state": {"method": "r²SCAN+U", "program": "dft", "energy_above_hull_meV_per_atom": 12, "band_gap_eV": 1.17, "magnetic_order": "antiferromagnetic"}, "notes_on_the_results": {"notes": ["The remaining notes are on the crystal's structure and ground state.", "The crystal's relaxation began in space group P1 with 10 atoms in the primitive cell, and ended within 0.03 Å of the higher symmetry of space group P-1."]}, "run_times": {"this_property": ["HSE06 single point with band energies (20 atoms, 48 k-points, bands at 9 k-points, spin-polarised): 90 s on 16 vCPUs (AMD EPYC)."]}}